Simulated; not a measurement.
{"formula": "TiVMoMn", "space_group": "F-43m", "property": "magnetic ground state among collinear orders", "method": {"name": "r²SCAN", "program": "dft", "known_error": "On metals of V to Ni other than oxides and halides in our tests, it told rightly whether a magnet has a net moment or is an antiferromagnet in 82 of 96, made strong magnets' net moments 14% too large on average, and gave moments to 13 of 22 that have no magnetic order. Its competing phases and elements may have used any of our builds. Put on one zero, their energies agreed within 0.13 meV per atom in nine of ten, but about one magnetic run in fifty ended in another state."}, "notes": ["The moments are spins alone, and a site's is that within a sphere whose radius is about 0.4 of its atom's shortest bond.", "Moments that are too large can reverse the polarisation's sign, as they do in iron.", "In our tests r²SCAN made most magnetic metals' net moments too large, a few by over half. A weak moment can be several times too large, and even a large one may not be real."], "caution": "Some of these results are doubtful; see the notes after them.", "structure": {"cell": {"a": 6.134}, "sites": [["Ti", "4a", 0, 0, 0], ["V", "4b", 0.5, 0.5, 0.5], ["Mo", "4c", 0.25, 0.25, 0.25], ["Mn", "4d", 0.75, 0.75, 0.75]], "relaxed_in": "r²SCAN", "starting_structure": "a calculated one from the Alexandria database"}, "values": {"magnetic_order": "ferrimagnetic", "kind_of_order_is_decided_in_this_method": true, "net_moment_μB_per_formula_unit": 1.47, "magnetisation_T": 0.3, "site_moments_μB": {"Ti": -0.29, "V": -1.34, "Mo": 0.52, "Mn": 2.81}, "spin_polarisation_at_fermi_level_percent": -66, "list_of_orders": [{"order": "the ground state's order (spins opposed in all of the Mn–V pairs at 2.66 Å and none of the Mn–Mn pairs at 4.34 Å)", "energy_meV_per_magnetic_atom": 0}, {"order": "spins opposed in 3/4 of the Mn–V pairs at 2.66 Å and half of the Mn–Mn pairs at 4.34 Å (0.9 μB on V)", "energy_meV_per_magnetic_atom": 63}, {"order": "spins opposed in 2/3 of the Mn–Mn pairs at 4.34 Å (no moment on V)", "energy_meV_per_magnetic_atom": 84}]}, "ground_state": {"method": "r²SCAN", "program": "dft", "energy_above_hull_meV_per_atom": 70}, "notes_on_the_results": {"notes": ["By their coarse meshes of k-points, the list's energies can be several meV off.", "The polarisation is averaged over about 0.1 eV, and is negative since it favours the minority spin.", "Spins are opposed in all of the Mn–V pairs at 2.66 Å.", "This is the lowest state found from nine collinear starts. The list's distances and energies, per V or Mn atom, are from rougher runs with fewer k-points, on the structure relaxed from parallel spins. Some spins of a parallel start turned over by themselves, so there is no relaxed parallel state to compare with. The list leaves out the state without moments, which lies at +227."]}}